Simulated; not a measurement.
{"formula": "YAg2Zn9", "space_group": "R-3m", "property": "Bader charges", "method": {"name": "r²SCAN, with Bader's analysis of the density", "program": "our DFT code", "known_error": "In our tests on over 100 crystals, our DFT code's and VASP's mean charges of an element differed by 0.01 e in the median, and by about 0.3 e at most, in perchlorates, where our DFT code's match a calculation with all the electrons."}, "notes": ["Sites are numbered by element in the order of the structure's list, and are given only where an element's atoms differ by 0.05 e or more.", "A Bader charge is not an oxidation state: in a salt it's usually smaller, and in an alloy it also counts how the atoms share the space.", "Our own script averages the atoms' charges, and gives any maximum of the density on a bond between two like atoms of a non-metal or metalloid to those atoms.", "Electrons between the atoms, as in an electride, count as an atom's unless the density has a maximum there."], "values": {"mean_charges_e": {"Y": 1.63, "Ag": -0.18, "Zn": -0.14}, "charges_of_unlike_sites_e": {"Zn1": 0.03, "Zn2": -0.37, "Zn3": -0.09}, "mean_basin_volumes_Å3": {"Y": 15.9, "Ag": 19.6, "Zn": 14.9}}, "structure": {"cell": {"a": 5.155, "c": 24.656}, "sites": [["Y", "3a", 0, 0, 0], ["Ag", "6c", 0, 0, 0.1376], ["Zn", "3b", 0, 0, 0.5], ["Zn", "6c", 0, 0, 0.3334], ["Zn", "18h", 0.1641, 0.8359, 0.2472]], "relaxed_in": "r²SCAN", "starting_structure": "a calculated one from the Alexandria database"}, "ground_state": {"method": "r²SCAN", "program": "our DFT code", "energy_above_hull_meV_per_atom": 46, "magnetic_order": "none"}, "run_times": {"this_property": ["Our DFT code, r²SCAN single point with Bader charges (12 atoms, 500 k-points): 38 s on 4 vCPUs (Intel Xeon)."]}}